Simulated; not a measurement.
{"formula": "SnIrS", "space_group": "P2_1/c", "property": "band gap", "method": {"name": "HSE06, without phonons or spin–orbit coupling, but for the values that name the coupling", "program": "dft", "known_error": "In our tests on nine compounds of Pd, Pt or Ir without moments, none an oxide, fluoride or chloride, HSE06 missed the measured gap by 0.3 eV on average, either way."}, "notes": ["In our tests on eight semiconductors of Ru or Ir, HSE06's gaps were 0.3 eV wider than measured on average, and r²SCAN's were the nearer in six.", "HSE06's band edges were sought on its k-mesh, at points where the ground state's bands lie at or near their edges, and where its own levels pointed to a narrower gap. So a place that symmetry doesn't fix is usually taken from those bands, and is only rough.", "The change that spin–orbit coupling makes to the gap is from HSE06 made self-consistent with it.", "Coordinates of k are in the reciprocal axes of the conventional cell."], "caution": "The crystal's structure or ground state is in some doubt; see the notes after the results.", "structure": {"cell": {"a": 6.211, "b": 6.248, "c": 6.449, "beta": 114.25}, "sites": [["Sn", "4e", 0.1676, 0.1368, 0.3192], ["Ir", "4e", 0.2527, 0.5135, 0.2148], ["S", "4e", 0.3457, 0.6226, 0.6179]], "relaxed_in": "r²SCAN", "starting_structure": "a guess, made by putting other elements into a known structure and scaling its cell"}, "values": {"band_gap_eV": 0.75, "gap_type": "indirect", "valence_top_at": "zone-boundary point k = (0.5, 0, 0)", "conduction_bottom_at": "near k = (0.09, 0.43, 0.39)", "least_direct_gap_eV": 1.3, "least_direct_gap_at": "zone-boundary point k = (0, 0.5, 0.5)", "band_gap_with_spin_orbit_eV": 0.7, "least_direct_gap_with_spin_orbit_eV": 1.13}, "ground_state": {"method": "r²SCAN", "program": "dft", "energy_above_hull_meV_per_atom": 110, "band_gap_eV": 0.35, "band_gap_with_spin_orbit_eV": 0.31, "magnetic_order": "none"}, "notes_on_the_results": {"notes": ["The remaining notes are on the crystal's structure and ground state.", "The crystal lies 110 meV per atom above another structure of this formula, one from our own calculations in space group P2_1/c too but with its atoms arranged differently."]}, "run_times": {"this_property": ["HSE06 single point with band energies, 2 runs (12 atoms): 18 s (20 k-points, bands at 3 k-points) and 40 s (72 k-points, bands at 5 k-points) on 16 vCPUs (AMD EPYC).", "HSE06 single point (12 atoms, 72 k-points): 80 s on 16 vCPUs (AMD EPYC).", "HSE06+SOC single point with band energies (12 atoms, 20 k-points, bands at 3 k-points): 2.4 min on 16 vCPUs (AMD EPYC).", "Together these used 75 vCPU-minutes."]}}